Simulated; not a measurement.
{"formula": "NaErS2", "space_group": "R-3m", "property": "refractive index and optical absorption", "method": {"name": "r²SCAN by independent particles, moved to HSE06's gap, without excitons, local fields, phonons or spin–orbit coupling", "program": "our DFT code"}, "notes": ["The 4f electrons of Er are held in the core, so every transition from or to them is missing, and the real crystal can absorb light below these onsets.", "The onsets share the error of HSE06's gap. In our tests on six semiconductors with 4f electrons in the core, HSE06's gap was narrower than the measured one, mostly an edge of absorption, by 0.35 eV on average and by up to 0.6.", "Coordinates of k are in the reciprocal axes of the conventional cell.", "The remaining notes are on the crystal's structure and ground state.", "Er is calculated as trivalent, with its 4f electrons held in the core, so their moment and levels are left out. Its PAW file is pslibrary's, regenerated with an added f projector that was set by agreement with VASP.", "The gap in r²SCAN is usually too narrow, but the 4f levels that are left out, above all Pr's and Tb's, can really lie inside a wide gap, and make the real one narrower still."], "caution": "The crystal's structure or ground state is in some doubt; see the notes after the results.", "values": {"refractive_index_at_long_wavelengths": 2.2, "electronic_permittivity": 4.83, "refractive_index_at_589_nm": 2.29, "refractive_index_at_589_nm_by_polarisation": {"across c": 2.34, "along c": 2.2}, "birefringence_at_long_wavelengths": 0.109, "birefringence_at_589_nm": 0.134, "abbe_number": 17, "onset_of_direct_absorption_at_1_per_μm_eV": 4.21, "onset_above_band_gap_eV": 0.96, "onset_of_direct_absorption_at_10_per_μm_eV": 4.25, "direct_absorption_at_589_nm_per_μm": 0, "efficiency_of_an_ideal_solar_cell_0.5_μm_thick_by_direct_absorption_percent": 0.0}, "structure": {"cell": {"a": 3.931, "c": 19.821}, "sites": [["Na", "3a", 0, 0, 0], ["Er", "3b", 0, 0, 0.5], ["S", "6c", 0, 0, 0.2421]], "relaxed_in": "r²SCAN", "starting_structure": "a measured one from the Crystallography Open Database"}, "ground_state": {"method": "r²SCAN", "program": "our DFT code", "energy_above_hull_meV_per_atom": 0, "magnetic_order_without_4f_moments": "none"}, "notes_on_the_results": {"notes": ["Every transition is moved up by 0.62 eV, which makes the least direct gap 4.21 eV, as in HSE06. The band gap in HSE06 is 3.25 eV, and without phonons nothing is absorbed between the two.", "The transition across r²SCAN's least direct gap, at the zone-boundary point k = (0, 0.5, 1), is allowed: its Kane energy 2|p|²/m is 2.66 eV, as a mean over polarisations (4.0 across c and 0.00 along c). Another strong transition lies only 0.05 eV higher, and isn't counted.", "The polarisations' onsets lie close together: their spread, from where one reaches 1 per μm to where all do, is 0.01 eV.", "Up to 11 eV, the mean ε₂, smoothed, has peaks of 9.0 at 4.8 eV and 9.7 at 7.5 eV.", "The remaining notes are on the crystal's structure and ground state.", "Learned potentials relaxed some other structures of this formula and put them higher, and DFT didn't calculate them, so one may still be lower."], "on_the_method": {"known_error": "We have no test with 4f electrons held in the core, and in our tests on 54 other crystals with direct gaps over 1.2 eV, it missed the refractive index measured below the gap by 3% on average."}}, "run_times": {"this_property": ["Our DFT code, HSE06 single point with band energies (4 atoms, 108 k-points, bands at 2 k-points): 11 s on 16 vCPUs (AMD EPYC).", "Our DFT code, r²SCAN single point with independent-particle optics, 2 runs (4 atoms, 196 k-points): 5 s (1 k-point for the optics, 15 empty bands) and 29 s (23 empty bands) on 4 vCPUs (AMD EPYC).", "Together these used 5.2 vCPU-minutes."]}}